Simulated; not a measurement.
{"fragment": "CH3C(C)NC", "formula": "C4H3N", "covered_by": "Al*, 13 in the cell, or 14.3 a nm²", "face": "CoAl(110)", "about": "Part of a network of reactions for the thermal atomic layer deposition of CoAl on itself. The slab was cut from the crystal at rev-vdW-DF2's lattice (a = 2.839 Å), and is 6.2 Å thick, with its lowest 50% of atoms held and Al and Co outermost. It's the face that NiAl and RhAl have lowest in rev-vdW-DF2, and its surface energy is 5% above that of CoAl's own lowest, (210), at the middle of the film's range of chemical potentials. In rev-vdW-DF2's tests of this slab with Cl, CO and an adatom, a finer k-mesh than the energies' moved an energy of adsorption by up to 0.02 eV (0.8%), a wider cell (where the site was the same) by 0.006 eV (0.3%), and more held layers by 0.04 eV (1.9%), where the percentages are of those energies' mean size. The clean slab has no moment in rev-vdW-DF2, but r²SCAN+rVV10 has a magnetic state that is 41 meV an atom lower, which isn't used.", "method": "Plane-wave PAW DFT in our DFT code. rev-vdW-DF2 made the structures and vibrations, from starts that learned potentials proposed, and r²SCAN+rVV10, optB88-vdW and RPBE are single points on those structures. optB88-vdW is close kin to rev-vdW-DF2, so their agreement shows little. RPBE has no dispersion, so it binds large fragments too weakly, to the slab and to each other. A star marks what is adsorbed. Energies are electronic, with no zero-point energy unless they say so. PET-MAD ran with D3 dispersion. The slab is Al32Co32, with its lowest 32 atoms held, in a cell of 0.91 nm² by 25 Å, with a dipole correction. Its k-mesh is 2×2 shifted for structures and 3×3 shifted for energies, which are extrapolated from a Gaussian smearing of 0.2 eV. Each energy had a search for lower electronic states. rev-vdW-DF2's also tested for a magnet, and the other methods have spin only where it found one. In a bond or a structure the slab's atoms are marked (s) and the layer's (l), and z is from the slab's highest atom under the layer alone. Atoms count as bonded within 1.22 times the sum of their covalent radii plus 0.1 Å, and hollows of different stacking aren't told apart. Wavenumbers are with the slab held still, so by the reduced mass the stretch of a bond to one of its atoms is too low, by up to about half where that atom is much the lighter. The layer is held still too, so the stretch of a heavy atom's bond to one of its light atoms can be several times too low. The layer serves as the surface. Its atoms stay near their places in the lowest arrangement found in which all touch the slab, and none of the slab's moves by over about 1.8 Å. Each energy is taken against that layer alone. Whatever the equation names is added to the whole layer. Whether such a layer would form, or last at a process's temperature, isn't tested here.", "the_layer_alone_in_rev-vdW-DF2": {"copies_by_their_bonds": {"Al to 2 Al and 2 Co": 8, "Al to 2 Al": 3, "no bond to the slab": 2}, "contacts_of_bonding_length_between_copies": {"Al–Al": 30}}, "known_errors": ["Against 9 binding energies of H, O and small molecules on Ru, Rh and Ir, derived from measurements, the mean absolute error was 0.33 eV (29% of the mean size) in rev-vdW-DF2, 0.49 (43%) in r²SCAN+rVV10, 0.33 (29%) in optB88-vdW and 0.29 (25%) in RPBE. In rev-vdW-DF2, all of them were too strong. RPBE's error is mostly that of NH₃ and two alkanes, which it binds too weakly or not at all. In rev-vdW-DF2, 7 differences between them of over 0.2 eV (0.61 on average) were 25% off, and 100% had the right sign. So rev-vdW-DF2 missed our pass mark (0.2 eV and 25%, with differences under 50% off and 85% right in sign). Trends between faces are barely tested. No measured case had a halogen, a precursor or a large ligand, or was on Mo or a compound.", "That check is of clean faces. Among spectators only two values were checked, water's binding among O on Ru and CO's barrier to burning among O on Rh (with 0.44 of a layer, against the measured 0.5), and the mean absolute error was 0.18 eV (20% of the mean size) in rev-vdW-DF2, 0.33 (37%) in r²SCAN+rVV10, 0.18 (21%) in optB88-vdW and 0.27 (30%) in RPBE. These are too few for a pass.", "A lower arrangement may exist. A fragment that is no step's reactant has seldom had such a start.", "Of 161 random states and tops on covered faces, a search twice as long from another seed found one lower by over 0.1 eV for 29 (18%), by 1.12 eV at most, and only a higher one for 25. It found one for 1 of the 2 that had none.", "In 14 random cases with no spin in the narrower cells, VASP's r²SCAN+rVV10 gave the saddles' heights over their two ends within 0.008 eV of this program's on average (1.0% of their mean size), and 0.04 eV at worst."], "search": "The learned potential PET-MAD relaxed 112 starts, and then 96 changes to the lowest. Another learned potential relaxed the lowest again, with more starts. DFT relaxed 2 of the proposed structures.", "reaction": "4 CH4(g) + NH3(g) → CH3C(C)NC* + 8 H2(g)", "its_energy_eV": {"covered": {"rev-vdW-DF2": 5.3, "r²SCAN+rVV10": 6.14, "optB88-vdW": 5.06, "RPBE": 6.71, "range": "1.65 eV, 28% of their mean size (1.08 eV without RPBE)", "signs": "agree"}, "clean": {"rev-vdW-DF2": 4.57, "r²SCAN+rVV10": 5.21, "optB88-vdW": 4.6, "RPBE": 5.9}}, "rise_from_the_clean_face_eV": {"rev-vdW-DF2": 0.73, "r²SCAN+rVV10": 0.93, "optB88-vdW": 0.45, "RPBE": 0.82, "range": "0.48 eV, 66% of their mean size (0.48 eV without RPBE)", "signs": "agree"}, "in_rev-vdW-DF2": {"bonded": "C to 3 Al (×2)", "bonded_on_the_clean_face": "C to 2 Al and 2 Co (×2)", "bonds_to_the_slab_Å": {"C1–Al(l)": [1.99, 2.07, 2.09], "C4–Al(l)": [1.96, 2.04, 2.04]}, "own_bonds_Å": {"C1–N2": 1.38, "N2–C3": 1.3, "C3–C4": 1.47, "C3–C5": 1.51, "C5–H6": 1.1, "C5–H7": 1.1, "C5–H8": 1.1}, "bader_charge_e": "not given, as its basins were doubtful", "work_function_eV": {"the_layer_alone": 4.09, "with_it": 4.11}, "wavenumbers_cm-1": "67 176 180 243 250 338 397 422 444 565 581 649 850 969 1001 1124 1190 1337 1404 1425 1471 2909 2954 3027", "structure_Å": "C1 0.00 0.00 3.29; N2 0.50 0.60 4.43; C3 1.26 1.66 4.46; C4 1.71 2.40 3.27; C5 1.69 2.14 5.82; H6 2.79 2.15 5.89; H7 1.29 1.50 6.61; H8 1.34 3.18 5.98; Al(l) -1.06 -1.68 3.31; Al(l) 1.38 -0.96 2.06; Al(l) -1.30 0.97 2.00; Al(l) 2.92 3.94 3.30; Al(l) 3.01 1.39 2.07; Al(l) 0.36 3.24 2.00"}, "doubts": ["Some of these results are doubtful; see the notes after them."], "notes_on_the_results": {"doubts": ["CH3C(C)NC* on the clean face has a moment, but r²SCAN+rVV10 would make the whole slab a magnet. So that method ran without spin, and its energy includes rev-vdW-DF2's change with spin, of -0.01 eV.", "CH3C(C)NC* on the clean face had the program's warning on its electronic state: unconfirmed state."]}, "run_times": ["a search for a fragment's layers with the learned potential PET-MAD (84 atoms): 1,540 s on 16 vCPUs (AMD EPYC).", "anneals by molecular dynamics, and relaxations with a learned potential, and not DFT (77 atoms): 107 s on one shared H100.", "relaxations with a learned potential, and not DFT, 2 runs (77 to 85 atoms): 1 to 49 s each on one shared H100.", "rev-vdW-DF2 relaxation of a slab in our DFT code, 7 runs (77 to 85 atoms): 37 to 68 s each on 16 vCPUs (AMD EPYC).", "rev-vdW-DF2 single point on a slab in our DFT code, with a search for lower electronic states, 4 runs (77 to 85 atoms): 25 to 491 s each on 16 vCPUs (AMD EPYC).", "a search for a fragment's poses with the learned potential PET-MAD (85 atoms): 855 s on 16 vCPUs (AMD EPYC).", "r²SCAN+rVV10 single point on a slab in our DFT code, with a search for lower electronic states, 2 runs (77 to 85 atoms): 89 to 115 s each on 16 vCPUs (AMD EPYC).", "optB88-vdW single point on a slab in our DFT code, with a search for lower electronic states, 2 runs (77 to 85 atoms): 29 to 31 s each on 16 vCPUs (AMD EPYC).", "RPBE single point on a slab in our DFT code, with a search for lower electronic states, 2 runs (77 to 85 atoms): 28 to 29 s each on 16 vCPUs (AMD EPYC).", "rev-vdW-DF2 force constants of an adsorbate by finite differences in our DFT code, 2 runs (85 atoms): 265 to 462 s each on 16 vCPUs (AMD EPYC)."]}